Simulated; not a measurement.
{"formula": "Cs3Ag2MnBr9", "space_group": "P-3m1", "property": "band gap", "method": {"name": "HSE06, without phonons or spin–orbit coupling", "program": "dft", "known_error": "In our tests HSE06 left no gap in two magnets that are measured to have one of about 1 eV or more."}, "notes": ["The calculation keeps the crystal's symmetry, so it could miss a gap that needs orbitals or charges to order, or atoms to pair.", "The remaining notes are on the crystal's structure and ground state.", "r²SCAN+U+rVV10 can choose the wrong magnetic order, or give one to a crystal that really has none."], "caution": "The crystal's structure or ground state is in some doubt; see the notes after the results.", "structure": {"cell": {"a": 7.577, "c": 9.331}, "sites": [["Cs", "1a", 0, 0, 0], ["Cs", "2d", "1/3", "2/3", 0.333], ["Ag", "2d", "1/3", "2/3", 0.834], ["Mn", "1b", 0, 0, 0.5], ["Br", "3e", 0.5, 0, 0], ["Br", "6i", 0.1634, 0.8366, 0.6626]], "relaxed_in": "r²SCAN+U+rVV10 (U = 1.7 eV on Mn)", "starting_structure": "a calculated one from the Alexandria database"}, "values": {"band_gap_eV": 0.0, "sizes_of_the_largest_moments_within_atomic_spheres_μB": {"Mn": 4.39}}, "ground_state": {"method": "r²SCAN+U+rVV10", "program": "dft", "energy_above_hull_meV_per_atom": 16, "band_gap_eV": 0.0, "magnetic_order": "antiferromagnetic"}, "notes_on_the_results": {"notes": ["The remaining notes are on the crystal's structure and ground state.", "The ground state's Fermi level lies about 0.5 eV below a gap of about 2.2 eV, with 4 holes between them for every 30 atoms.", "The crystal comes out as a metal with its U, which suits insulators: a U favours moments, and an order of charges or orbitals that would open a gap can be missed."]}, "run_times": {"this_property": ["HSE06 single point with band energies, 2 runs (30 atoms, 9 k-points, bands at 7 k-points, spin-polarised): 2.8 to 3.6 min each on 32 vCPUs (Intel Xeon).", "PBEsol+U single point, 2 runs (30 atoms, 4 k-points, spin-polarised): 14 to 35 s each on 4 vCPUs (Intel Xeon).", "PBEsol+U search for the lowest filling of the orbitals (30 atoms, 4 k-points, spin-polarised, light settings): 52 s on 4 vCPUs (Intel Xeon).", "Together these used 3.5 vCPU-hours."]}}